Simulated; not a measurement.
{"material": "amorphous Hf₀.₈Mg₀.₂O₁.₈ on monolayer MoSe₂", "family": "amorphous insulators on monolayer channels", "design": {"channel": "MoSe2", "host": "Hf", "guest": "Mg", "share": 0.2, "nitrogen": 0}, "what": "one periodic stack of amorphous Hf₀.₈Mg₀.₂O₁.₈ and monolayer MoSe₂, with two interfaces", "formula": "Hf36Mg9Mo12H8O85Se24", "method": "A stack is periodic, with one perfect trigonal prismatic sheet of 12 formula units between the two faces of a film of the insulator. The film was melted and quenched alone by the learned potential PET-MAD, with every mass set to 25 u, and four hydrogens on each face, which extra anions balance (two H₂O in an oxide). Restraints kept it within 21 Å, the anions apart, and each hydrogen on an anion near its face. That potential, with D3's dispersion, laid the sheet on the film and set the stack's height. Then r²SCAN+rVV10 relaxed its atoms for up to about eight steps at Γ, and r²SCAN at one other k-point lined up the sheet and the film's middle by the potentials at their atoms. The insulator's edges are medians over 6 cells of the glass alone, which PET-MAD quenched and r²SCAN relaxed. They are from PBE0 with 1/ε∞ of exact exchange, in one snapshot of PET-MAD's zero-point and 300 K vibrations. The sheet is cut from the 2H crystal, as r²SCAN+rVV10 relaxes that. Its edges are the free sheet's in HSE06, each moved as spin–orbit coupling moves r²SCAN's. The code is our DFT code, but for the crystal, the spin–orbit shifts and the glass's ε∞, which are VASP's.", "check_against_measurements": {"summary": "This method failed its check, against 20 barriers for holes by photoemission on MoS₂ and WS₂ of one or more layers. A change of insulator was 1.31 eV off (root mean square), where 0.5 was allowed and predicting no change gives 1.28. The values were 1.0 eV off, and the worst, one each of TiO₂ and ZnO, 2.5 eV. Three changes of channel on silica were 0.95 eV off, against 0.57. Six conduction edges by internal photoemission were from 0.4 eV too low to 1.4 eV too high. These figures are from before hydrogen was tethered to the anions in the melt. The channel's gap, which the barrier for electrons subtracts, is unchecked, as are the density, the permittivity and the bonds.", "properties": {}}, "caveats": ["The barriers rest on the dipoles of the film's faces, which the potential and the assumed amount of hydrogen set, and the standard errors leave that out. The potential feels no long-range field, and nothing keeps a film unpolarised. So a stack's barriers are for the film's middle, between faces whose own can differ by 2 eV. An insulator that is grown on a sheet may meet it quite differently, and its screening of the sheet's gap isn't included.", "A stack has a gap if r²SCAN gives it over 0.3 eV at its one k-point. The others are averaged in, and the mean is unsound if they are the majority.", "By our own rule, a cell is partly crystallised if its cations' strongest Bragg peak is over half a perfect crystal's. Glassy ones have 0.15 to 0.4 of it, and some lie between.", "The hybrid's gaps of these glasses can miss those of real films by about 2 eV either way. Silica's is 9.9 eV against a measured 8.9 (Afanas'ev and Stesmans, 2000).", "The quick quench leaves defects in some films, such as molecules of water, or silicon with under four anions."], "this_stack": {"electron_barrier_ev": 2.083, "hole_barrier_ev": 2.307, "r2scan_gap_at_one_k_point_ev": 1.98}, "mean_of_all_stacks": {"electron_barrier_ev": 2.124, "hole_barrier_ev": 2.266, "percent_with_a_gap": 100.0}, "partly_crystallised": false, "strongest_bragg_peak_of_the_cations": 0.303, "closest_pair_across_without_hydrogen": {"atoms": "Se–Mg", "angstrom": 2.72}, "hydrogens_on_no_anion": 0, "oxygens_with_two_or_more_hydrogens": 0, "quench_ps": 14.4, "structure_from_learned_potential": {"lattice_angstrom": [[11.46, 0.0, 0.0], [-5.73, 9.924, 0.0], [0.0, 0.0, 24.466]], "sites_fractional": [["Mo", 0.1688, 0.6556, 0.0691], ["Se", 0.8348, 0.3215, 0.0003], ["Se", 0.8368, 0.3217, 0.1356], ["Mo", 0.3365, 0.9875, 0.0694], ["Se", 0.0029, 0.6551, 0.0011], ["Se", 0.0017, 0.6548, 0.1366], ["Mo", 0.1692, 0.1531, 0.0681], ["Se", 0.8353, 0.8203, 0.0007], ["Se", 0.8353, 0.822, 0.1362], ["Mo", 0.3351, 0.4889, 0.0685], ["Se", 0.0021, 0.1544, 0.0013], ["Se", 0.0024, 0.1551, 0.1349], ["Mo", 0.5013, 0.82, 0.0692], ["Se", 0.169, 0.4905, 0.0011], ["Se", 0.1679, 0.4873, 0.1363], ["Mo", 0.5029, 0.3203, 0.0687], ["Se", 0.1697, 0.9857, 0.0016], ["Se", 0.1687, 0.9882, 0.1365], ["Mo", 0.6686, 0.655, 0.0687], ["Se", 0.3358, 0.3209, 0.0017], ["Se", 0.3348, 0.3206, 0.1359], ["Mo", 0.8341, 0.9863, 0.0682], ["Se", 0.5017, 0.6545, 0.0011], ["Se", 0.5016, 0.6536, 0.1367], ["Mo", 0.6688, 0.1546, 0.0687], ["Se", 0.3358, 0.8209, 0.0017], ["Se", 0.3357, 0.8212, 0.1372], ["Mo", 0.8365, 0.4886, 0.0685], ["Se", 0.5023, 0.1536, 0.0014], ["Se", 0.5036, 0.1553, 0.137], ["Mo", 0.0023, 0.8209, 0.0688], ["Se", 0.669, 0.4879, 0.0019], ["Se", 0.6691, 0.4878, 0.1363], ["Mo", 0.0023, 0.3228, 0.0679], ["Se", 0.6664, 0.9863, 0.0016], ["Se", 0.6686, 0.9879, 0.1358], ["Hf", 0.5288, 0.8842, 0.6324], ["O", 0.2778, 0.9101, 0.8739], ["O", 0.8921, 0.0806, 0.5721], ["Hf", 0.4666, 0.1467, 0.6153], ["O", 0.2874, 0.3632, 0.6881], ["Hf", 0.085, 0.8797, 0.5846], ["O", 0.279, 0.354, 0.4017], ["O", 0.8573, 0.0956, 0.2429], ["Mg", 0.3332, 0.8027, 0.8241], ["O", 0.1374, 0.0757, 0.5695], ["Mg", 0.7539, 0.2036, 0.6441], ["O", 0.2985, 0.8132, 0.4518], ["O", 0.1437, 0.9598, 0.6623], ["Hf", 0.9451, 0.7715, 0.4628], ["Hf", 0.7445, 0.4301, 0.7201], ["O", 0.5792, 0.3284, 0.7691], ["O", 0.4398, 0.4476, 0.5107], ["O", 0.6907, 0.0093, 0.488], ["O", 0.4762, 0.4481, 0.8207], ["Mg", 0.8094, 0.215, 0.8294], ["O", 0.6142, 0.5895, 0.5804], ["Hf", 0.46, 0.1076, 0.7456], ["O", 0.8618, 0.9032, 0.457], ["Hf", 0.4902, 0.8539, 0.4736], ["O", 0.7658, 0.9626, 0.365], ["Hf", 0.1487, 0.6233, 0.4697], ["Hf", 0.8955, 0.8021, 0.7572], ["Hf", 0.068, 0.3057, 0.4061], ["Hf", 0.9574, 0.511, 0.594], ["O", 0.8847, 0.4361, 0.7793], ["Hf", 0.9993, 0.266, 0.5388], ["Hf", 0.6403, 0.4609, 0.5296], ["O", 0.4888, 0.0486, 0.4706], ["O", 0.0104, 0.2766, 0.8401], ["Hf", 0.3297, 0.5609, 0.7025], ["O", 0.6521, 0.1536, 0.3823], ["Hf", 0.2066, 0.1399, 0.4033], ["Hf", 0.3786, 0.5611, 0.3969], ["O", 0.9991, 0.6342, 0.4348], ["O", 0.0238, 0.1391, 0.678], ["O", 0.3634, 0.1841, 0.6933], ["O", 0.7489, 0.2536, 0.2543], ["O", 0.5913, 0.0654, 0.5956], ["Mg", 0.6682, 0.1597, 0.5264], ["O", 0.6876, 0.2717, 0.8621], ["Hf", 0.1756, 0.9877, 0.8272], ["O", 0.446, 0.8026, 0.5562], ["O", 0.7481, 0.6113, 0.4724], ["O", 0.522, 0.787, 0.7074], ["Mg", 0.7725, 0.101, 0.4162], ["Hf", 0.768, 0.3054, 0.3298], ["O", 0.0734, 0.711, 0.6246], ["Hf", 0.4638, 0.6228, 0.546], ["Hf", 0.1927, 0.8202, 0.6935], ["Hf", 0.4002, 0.3427, 0.7482], ["Hf", 0.0386, 0.1961, 0.7559], ["O", 0.1733, 0.3163, 0.5813], ["O", 0.2206, 0.6556, 0.6958], ["O", 0.4963, 0.3214, 0.9023], ["O", 0.5172, 0.5572, 0.7257], ["O", 0.8339, 0.5354, 0.8843], ["O", 0.6118, 0.3449, 0.3489], ["O", 0.9173, 0.2552, 0.4624], ["O", 0.115, 0.4059, 0.7432], ["O", 0.272, 0.4315, 0.8906], ["Hf", 0.1768, 0.4574, 0.8282], ["Hf", 0.2825, 0.9657, 0.4871], ["O", 0.2306, 0.2952, 0.795], ["O", 0.5117, 0.7783, 0.4028], ["Hf", 0.5507, 0.6577, 0.8075], ["O", 0.8568, 0.2945, 0.5762], ["Mg", 0.902, 0.0892, 0.3162], ["O", 0.4053, 0.9637, 0.6738], ["O", 0.3341, 0.5729, 0.3213], ["Hf", 0.5136, 0.1973, 0.4089], ["Hf", 0.2795, 0.2672, 0.5262], ["Hf", 0.7863, 0.9081, 0.53], ["O", 0.5179, 0.8144, 0.8221], ["O", 0.0411, 0.0083, 0.7731], ["O", 0.8292, 0.8196, 0.6825], ["O", 0.0804, 0.4988, 0.5366], ["O", 0.1448, 0.6179, 0.8332], ["O", 0.7776, 0.5924, 0.7823], ["O", 0.8375, 0.729, 0.3838], ["O", 0.3773, 0.2591, 0.5951], ["O", 0.6781, 0.8398, 0.6054], ["O", 0.6146, 0.2333, 0.6817], ["O", 0.7324, 0.8153, 0.7831], ["O", 0.0197, 0.7079, 0.7382], ["Hf", 0.202, 0.1772, 0.6429], ["Hf", 0.7058, 0.7969, 0.4044], ["O", 0.611, 0.7551, 0.4942], ["O", 0.3464, 0.6185, 0.4795], ["O", 0.8634, 0.503, 0.3546], ["O", 0.9115, 0.2573, 0.3525], ["Mg", 0.036, 0.5146, 0.7238], ["O", 0.1556, 0.5069, 0.4094], ["O", 0.3485, 0.5832, 0.7859], ["Hf", 0.3268, 0.2979, 0.8724], ["O", 0.3509, 0.1621, 0.8032], ["O", 0.3451, 0.1217, 0.3657], ["O", 0.7975, 0.0649, 0.879], ["O", 0.3406, 0.1702, 0.4712], ["O", 0.7122, 0.5399, 0.6699], ["O", 0.153, 0.1105, 0.8818], ["Hf", 0.6475, 0.432, 0.8521], ["O", 0.1149, 0.222, 0.4771], ["O", 0.1226, 0.9526, 0.4397], ["O", 0.1082, 0.7884, 0.5163], ["O", 0.0603, 0.1438, 0.3623], ["Hf", 0.9599, 0.612, 0.8253], ["O", 0.5833, 0.0632, 0.7828], ["O", 0.31, 0.9892, 0.5685], ["O", 0.4296, 0.6217, 0.6291], ["O", 0.0006, 0.8067, 0.8327], ["Hf", 0.7058, 0.5236, 0.3947], ["O", 0.5678, 0.5834, 0.3852], ["O", 0.8272, 0.5312, 0.5569], ["Mg", 0.8504, 0.9913, 0.6485], ["O", 0.706, 0.0236, 0.6781], ["O", 0.595, 0.2742, 0.5579], ["O", 0.2803, 0.9178, 0.7689], ["Mg", 0.9872, 0.1312, 0.8902], ["O", 0.8911, 0.4217, 0.6695], ["O", 0.6413, 0.6264, 0.8757], ["O", 0.908, 0.8258, 0.548], ["Hf", 0.6563, 0.9459, 0.7592], ["O", 0.8439, 0.1123, 0.768], ["Hf", 0.6414, 0.664, 0.6567], ["O", 0.6195, 0.367, 0.4532], ["H", 0.9414, 0.5596, 0.3798], ["H", 0.7845, 0.1926, 0.2438], ["H", 0.8026, 0.0129, 0.2237], ["H", 0.2753, 0.6016, 0.3067], ["H", 0.7197, 0.9943, 0.8967], ["H", 0.6076, 0.1958, 0.8768], ["H", 0.7204, 0.6972, 0.8931], ["H", 0.2719, 0.9016, 0.9132]]}, "structure_after_r2scan": {"lattice_angstrom": [[11.46, 0.0, 0.0], [-5.73, 9.924, 0.0], [0.0, 0.0, 24.466]], "sites_fractional": [["Mo", 0.159, 0.6317, 0.0686], ["Se", 0.8266, 0.2993, 0.999], ["Se", 0.8277, 0.2981, 0.1351], ["Mo", 0.3276, 0.9652, 0.0679], ["Se", 0.994, 0.632, 0.0], ["Se", 0.9924, 0.6313, 0.1365], ["Mo", 0.16, 0.1303, 0.067], ["Se", 0.8261, 0.7967, 0.9996], ["Se", 0.8258, 0.7984, 0.1357], ["Mo", 0.3253, 0.4649, 0.0675], ["Se", 0.993, 0.1316, 0.9999], ["Se", 0.9938, 0.1313, 0.1347], ["Mo", 0.4921, 0.7963, 0.0678], ["Se", 0.1589, 0.4671, 0.0], ["Se", 0.1588, 0.4638, 0.136], ["Mo", 0.4939, 0.298, 0.0674], ["Se", 0.1598, 0.9625, 0.0], ["Se", 0.1604, 0.9652, 0.1357], ["Mo", 0.659, 0.631, 0.0679], ["Se", 0.3261, 0.298, 0.0002], ["Se", 0.3259, 0.2973, 0.135], ["Mo", 0.8257, 0.9639, 0.0672], ["Se", 0.4923, 0.6304, 0.9994], ["Se", 0.492, 0.63, 0.1359], ["Mo", 0.6603, 0.132, 0.0674], ["Se", 0.3258, 0.7968, 0.0002], ["Se", 0.327, 0.7984, 0.1361], ["Mo", 0.8273, 0.4652, 0.0678], ["Se", 0.4937, 0.1316, 0.9994], ["Se", 0.4946, 0.1324, 0.1358], ["Mo", 0.993, 0.7976, 0.0681], ["Se", 0.6614, 0.4657, 0.0006], ["Se", 0.6598, 0.4642, 0.1359], ["Mo", 0.993, 0.2989, 0.0672], ["Se", 0.6574, 0.9629, 0.0001], ["Se", 0.6592, 0.9642, 0.1349], ["Hf", 0.5313, 0.8917, 0.6333], ["O", 0.2831, 0.9165, 0.8734], ["O", 0.8951, 0.0889, 0.5715], ["Hf", 0.4707, 0.154, 0.6151], ["O", 0.2888, 0.3663, 0.689], ["Hf", 0.086, 0.8849, 0.5854], ["O", 0.2789, 0.3616, 0.4007], ["O", 0.846, 0.095, 0.2432], ["Mg", 0.337, 0.8087, 0.8243], ["O", 0.1403, 0.0814, 0.57], ["Mg", 0.757, 0.2095, 0.6445], ["O", 0.299, 0.8201, 0.4532], ["O", 0.1456, 0.965, 0.6632], ["Hf", 0.9471, 0.7794, 0.4637], ["Hf", 0.7477, 0.4361, 0.7201], ["O", 0.5828, 0.333, 0.7693], ["O", 0.4417, 0.454, 0.511], ["O", 0.6915, 0.0152, 0.488], ["O", 0.4802, 0.4521, 0.8212], ["Mg", 0.8141, 0.2215, 0.8289], ["O", 0.6177, 0.5972, 0.5804], ["Hf", 0.4631, 0.1131, 0.7464], ["O", 0.8626, 0.9097, 0.4575], ["Hf", 0.4905, 0.861, 0.4747], ["O", 0.7659, 0.968, 0.3655], ["Hf", 0.1486, 0.6305, 0.4701], ["Hf", 0.8996, 0.8066, 0.7567], ["Hf", 0.0679, 0.3131, 0.4058], ["Hf", 0.9592, 0.5174, 0.5942], ["O", 0.8878, 0.441, 0.7795], ["Hf", 0.0031, 0.2751, 0.5388], ["Hf", 0.6439, 0.4692, 0.5296], ["O", 0.4895, 0.0558, 0.4713], ["O", 0.0144, 0.2803, 0.8405], ["Hf", 0.3319, 0.565, 0.7027], ["O", 0.6515, 0.1598, 0.3828], ["Hf", 0.2064, 0.1474, 0.4037], ["Hf", 0.3791, 0.5683, 0.3985], ["O", 0.9991, 0.6407, 0.4357], ["O", 0.0267, 0.1445, 0.6781], ["O", 0.3666, 0.1888, 0.694], ["O", 0.7453, 0.2587, 0.2544], ["O", 0.5956, 0.0723, 0.5957], ["Mg", 0.6728, 0.1681, 0.5266], ["O", 0.6908, 0.275, 0.8623], ["Hf", 0.1785, 0.9928, 0.8271], ["O", 0.4489, 0.8094, 0.5575], ["O", 0.7492, 0.6196, 0.4729], ["O", 0.5278, 0.7922, 0.7075], ["Mg", 0.7725, 0.1076, 0.4161], ["Hf", 0.766, 0.3107, 0.33], ["O", 0.0773, 0.7172, 0.6245], ["Hf", 0.4666, 0.6297, 0.5466], ["Hf", 0.1965, 0.8252, 0.6932], ["Hf", 0.4035, 0.3483, 0.7486], ["Hf", 0.0425, 0.2016, 0.7559], ["O", 0.1759, 0.3234, 0.5814], ["O", 0.2245, 0.661, 0.6958], ["O", 0.4999, 0.3251, 0.9024], ["O", 0.5207, 0.5617, 0.726], ["O", 0.8373, 0.5394, 0.8843], ["O", 0.6121, 0.3518, 0.3496], ["O", 0.9182, 0.2607, 0.4627], ["O", 0.1179, 0.4113, 0.7432], ["O", 0.2791, 0.4387, 0.8904], ["Hf", 0.1812, 0.4616, 0.8283], ["Hf", 0.2841, 0.9741, 0.4877], ["O", 0.234, 0.3007, 0.7956], ["O", 0.5116, 0.7847, 0.4042], ["Hf", 0.5551, 0.6618, 0.8076], ["O", 0.8593, 0.3019, 0.5765], ["Mg", 0.9013, 0.0957, 0.3163], ["O", 0.4084, 0.9685, 0.6742], ["O", 0.3391, 0.5853, 0.3228], ["Hf", 0.5138, 0.2049, 0.4093], ["Hf", 0.2818, 0.2744, 0.5271], ["Hf", 0.788, 0.9153, 0.5305], ["O", 0.5211, 0.8177, 0.8219], ["O", 0.0439, 0.0138, 0.7732], ["O", 0.833, 0.8261, 0.6824], ["O", 0.082, 0.505, 0.5369], ["O", 0.1483, 0.6221, 0.8334], ["O", 0.7818, 0.5973, 0.7822], ["O", 0.8379, 0.7352, 0.3844], ["O", 0.3796, 0.2648, 0.5958], ["O", 0.6802, 0.8458, 0.6054], ["O", 0.6178, 0.2391, 0.6818], ["O", 0.7362, 0.8191, 0.7829], ["O", 0.0229, 0.7118, 0.7379], ["Hf", 0.205, 0.1802, 0.6439], ["Hf", 0.7059, 0.8025, 0.4055], ["O", 0.6126, 0.7622, 0.4947], ["O", 0.3482, 0.6259, 0.4806], ["O", 0.8639, 0.5087, 0.3539], ["O", 0.9097, 0.2633, 0.3528], ["Mg", 0.0395, 0.5209, 0.7242], ["O", 0.1572, 0.514, 0.4107], ["O", 0.3525, 0.586, 0.7857], ["Hf", 0.3298, 0.3016, 0.8733], ["O", 0.3539, 0.1675, 0.8038], ["O", 0.3449, 0.1292, 0.3662], ["O", 0.7973, 0.0645, 0.8765], ["O", 0.343, 0.1787, 0.4713], ["O", 0.7168, 0.5474, 0.6703], ["O", 0.1552, 0.1136, 0.8821], ["Hf", 0.6505, 0.4357, 0.8522], ["O", 0.1189, 0.2314, 0.477], ["O", 0.1238, 0.9602, 0.4406], ["O", 0.1098, 0.7961, 0.5168], ["O", 0.0599, 0.1506, 0.3624], ["Hf", 0.9637, 0.6167, 0.8258], ["O", 0.5851, 0.066, 0.7826], ["O", 0.3127, 0.9959, 0.5692], ["O", 0.4323, 0.6248, 0.6297], ["O", 0.004, 0.8114, 0.8323], ["Hf", 0.7074, 0.5307, 0.3952], ["O", 0.5679, 0.5887, 0.3871], ["O", 0.8313, 0.5399, 0.5565], ["Mg", 0.8533, 0.9978, 0.6481], ["O", 0.7091, 0.0291, 0.6786], ["O", 0.5988, 0.2822, 0.5583], ["O", 0.2821, 0.9231, 0.7686], ["Mg", 0.9869, 0.13, 0.8887], ["O", 0.8943, 0.4289, 0.6697], ["O", 0.6486, 0.6314, 0.8754], ["O", 0.9102, 0.8343, 0.5487], ["Hf", 0.6612, 0.9508, 0.7598], ["O", 0.8481, 0.12, 0.7673], ["Hf", 0.6442, 0.6703, 0.6568], ["O", 0.6228, 0.3741, 0.4538], ["H", 0.9435, 0.566, 0.3775], ["H", 0.7788, 0.1958, 0.2443], ["H", 0.7744, 0.0096, 0.2306], ["H", 0.3147, 0.6459, 0.3064], ["H", 0.719, 0.9983, 0.8957], ["H", 0.6115, 0.1988, 0.8772], ["H", 0.7315, 0.7019, 0.8908], ["H", 0.2783, 0.9089, 0.9126]]}, "definitions": "The barrier for holes is the channel's valence edge less the insulator's, and that for electrons is the insulator's conduction edge less the channel's. By our own rule, the glass's valence edge passes over one filled level for every 20 anions, which in oxides usually puts it 0.2 to 0.7 eV under the highest, and with nitrogen can put it further. Its conduction edge passes over up to as many empty levels that are spread over fewer than ten atoms.", "run_times": ["r²SCAN and HSE06 on the channel in our DFT code, 2 runs (3 to 12 atoms): 10 to 58 s each on 16 vCPUs (AMD EPYC).", "melt, quench and vibrations of the glass with PET-MAD, 6 runs (98 atoms): 1,162 to 2,651 s each on 4 vCPUs (AMD EPYC, Intel Xeon).", "r²SCAN relaxation of the glass in our DFT code, 6 runs (98 atoms): 187 to 298 s each on 16 vCPUs (AMD EPYC).", "levels of the glass in our DFT code, once with HSE06 and twice with dielectric-dependent PBE0, 6 runs (98 atoms): 358 to 426 s each on 16 vCPUs (AMD EPYC).", "melt and quench of the film with PET-MAD, 16 runs (138 atoms): 1,072 to 2,748 s each on 4 vCPUs (AMD EPYC, Intel Xeon).", "relaxation of the sheet on the film with PET-MAD and D3, 16 runs (174 atoms): 331 to 861 s each on 4 vCPUs (AMD EPYC, Intel Xeon).", "r²SCAN+rVV10 relaxation of the stack in our DFT code, 16 runs (174 atoms): 94 to 286 s each on 16 vCPUs (AMD EPYC, Intel Xeon)."]}